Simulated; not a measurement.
{"formula": "Ba5SnTe6", "space_group": "C2/m", "property": "point defect", "of": {"defect": "interstitial Te"}, "method": {"name": "r²SCAN+rVV10 supercell at one k-point, searched from several starting structures in PBEsol, corrected for its size, and set against HSE06's band edges", "program": "VASP 6.6.1, with our DFT code for the band edges and the permittivity, and pydefect 0.10.1 for the correction"}, "notes": ["Charges from +4 to −2 were calculated, in a supercell of 48 atoms whose images lie 12.9 Å apart. There, at one mean-value k-point, away from Γ, VASP relaxed 24 defect structures with PBEsol, and then, with r²SCAN+rVV10, the best at each charge that the defect held. A relaxation stops, often at its first step in the second functional, once it is predicted to gain under 4 meV more in the first or 8 meV in the second, and that gain is counted. One that runs out of steps may have up to 50 meV left. The size correction (after Kumagai and Oba) uses a static permittivity of 24 to 33 by axis.", "The remaining notes are on the crystal's structure and ground state.", "The gap in r²SCAN+rVV10 is typically 20 to 30% too narrow, by our tests.", "With spin–orbit coupling a gap in r²SCAN+rVV10 is usually too narrow, so it needn't be nearer the real one than the gap without."], "caution": "Some of these results are doubtful; see the notes after them.", "values": {"host_band_gap_eV": 2.3, "stable_charges": [4, 2, 1, 0, -2], "further_charges_may_be_stable": true, "transition_levels": [{"charges": "+4/+2", "above_valence_band_eV": 0.31, "below_conduction_band_eV": 1.99}, {"charges": "+2/+1", "above_valence_band_eV": 0.6, "below_conduction_band_eV": 1.7}, {"charges": "+1/0", "above_valence_band_eV": 0.62, "below_conduction_band_eV": 1.68}, {"charges": "0/-2", "above_valence_band_eV": 1.85, "below_conduction_band_eV": 0.45}], "formation_energy_with_fermi_level_at_valence_band_top_eV": {"+4": -0.45, "+3": -0.11, "+2": 0.16, "+1": 0.76, "0": 1.39, "-2": 5.08}, "formation_energy_with_fermi_level_in_mid_gap_eV": 1.39, "growth_for_these_energies": {"favours_the_defect": "most", "chemical_potentials_from_elements_at_0_K_eV": {"Te": -0.19}, "in_equilibrium_with": ["the phases into which the crystal would decompose, in its place", "solid BaTe from the Materials Project", "solid SnTe from the Materials Project", "solid Ba₂SnTe₅ from the Materials Project"]}, "opposite_growth": {"chemical_potentials_from_elements_at_0_K_eV": {"Te": -0.57}, "in_equilibrium_with": ["the phases into which the crystal would decompose, in its place", "elemental Sn", "solid SnTe from the Materials Project"], "adds_to_formation_energy_eV": 0.37}, "unpaired_electrons": {"+4": 0, "+2": 0, "+1": 1, "0": 0, "-2": 0}, "capture_of_a_carrier": {"charge_before": 1, "captures": "electron", "zero_phonon_line_eV": 1.68, "relaxation_energy_eV": 0.52, "mean_phonon_energy_meV": 12, "huang_rhys_factor": null, "classical_barrier_to_nonradiative_capture_eV": 0.65, "emission_peak_if_radiative_eV": 1.16, "emission_width_at_300_K_eV": 0.39}}, "structure": {"cell": {"a": 8.472, "b": 14.67, "c": 8.472, "beta": 109.51}, "sites": [["Ba", "2a", 0, 0, 0], ["Ba", "4g", 0, 0.3315, 0], ["Ba", "4h", 0, 0.1661, 0.5], ["Sn", "2d", 0, 0.5, 0.5], ["Te", "4i", 0.2618, 0, 0.7429], ["Te", "8j", 0.2403, 0.34, 0.7414]], "relaxed_in": "r²SCAN+rVV10", "starting_structure": "a calculated one from the Alexandria database"}, "ground_state": {"method": "r²SCAN+rVV10", "program": "our DFT code", "energy_above_hull_meV_per_atom": 37, "magnetic_order": "none"}, "notes_on_the_results": {"notes": ["Aligned by the mean electrostatic potential, HSE06's valence-band top lies 0.21 eV below r²SCAN+rVV10's, and its conduction-band bottom 0.16 eV above r²SCAN+rVV10's, whose gap is 1.93 eV with the supercell's settings. These values leave out spin–orbit coupling, which narrows the ground state's gap by 0.13 eV. Unless it is said below, a deep level stays put while those edges move, so its depth changes by that edge's shift.", "The level (+4/+2) takes more than one electron at once, but there the charge +3 lies 0.03 eV higher, so near that a negative U isn't shown. The level (0/−2) takes more than one electron at once (negative U), and there the charge −1 lies 0.13 eV higher with its hole self-trapped (and its self-interaction taken out).", "At a charge of −2, it has 1 Sn at 2.65 Å and 2 Ba at 3.45 to 3.68 Å, and one Sn atom has moved 1.8 Å away from it. At a charge of 0, it has 1 Te at 2.76 Å, 1 Sn at 2.98 Å and 1 Ba at 3.24 Å, and one Te atom has moved 1.3 Å away from it. At a charge of +1, with one unpaired electron and 73% of the atoms' spin on three Te and one Sn, it has 1 Sn at 2.92 Å, 2 Te at 2.92 to 2.97 Å and 2 Ba at 3.24 to 4.03 Å, and one Sn atom has moved 1.0 Å away from it. At a charge of +2, it has 1 Sn at 2.80 Å, 2 Te at 2.94 Å and 1 Ba at 3.31 Å, and one Sn atom has moved 1.1 Å away from it. At a charge of +4, it has 3 Te at 2.88 to 2.92 Å and 1 Sn at 2.90 Å, and one Sn atom has moved 1.1 Å away from it.", "These energies put the crystal 37 meV per atom above its competing phases of other formulas, so it is taken as level with them, which narrows the chemical potentials' range or fixes them. From its element at 0 K, whatever else that would form, it costs 0.19 eV less.", "At a charge of +1 the defect can capture an electron from the conduction-band bottom, which frees 1.68 eV. The atoms then move, by 17.1 amu^½ Å in mass-weighted distance, and give 0.52 eV to phonons, so the emission peaks at 1.16 eV. Of that relaxation, 0.18 eV is the correction for the cell's size, mostly for the ions' polarisation beyond it. The motion and its forces are only those within the cell. By the forces that set off that motion, the phonons' mean energy is 12 meV, and so the Huang–Rhys factor is 45. That makes the band 0.18 eV wide at half its height in the cold, and 0.39 eV at 300 K. The two states' parabolas cross 0.65 eV up, which is the classical barrier to capture without light. Any error in HSE06's gap passes into these energies. Stiff modes rule the phonons' mean energy, and far softer ones the atoms' motion, so that Huang–Rhys factor can't be trusted. In our tests in GaN, this method's emission peaks were 0.15 to 0.9 eV too low.", "The search stops at a charge of +4, though the defect has more electrons to lose. So a level may be missing, and the formation energy too high where the Fermi level is low.", "With the Fermi level at the valence-band top, the formation energy is 3.36 eV at a charge of −1. By these runs that charge is never stable.", "With the Fermi level less than 0.11 eV above the valence-band top its energy is below zero, so it would form until it had pushed the Fermi level back.", "The size correction reaches 1.9 eV, so the energy at a charge of +4 is less sure. By this method, the last hole at a charge of +4 is bound hardly more deeply, if at all, than one that traps itself in the perfect crystal, which gains perhaps 0.27 eV with its self-interaction avoided. So it may belong or pass to the host, and that charge may not be stable. The charge +1 is stable by only 0.01 eV, which is within this method's error, so it may not be stable at all. Each charge's spin was chosen at a k-point that splits degenerate levels, and in PBEsol unless another came close there, so a higher one may be the true one. Only its likeliest places were calculated, so a lower one may have been missed. Only the nearest neighbours are listed, so longer bonds may be left out."], "on_the_method": {"known_error": "This sort of defect wasn't checked systematically, but donors' levels deeper than 0.1 eV were 0.4 eV from measured ones on average, and anion vacancies' 0.6 eV; formation energies were 0.5 eV off for Schottky and Frenkel pairs, nearly all in halides, and a like calculation of neutral oxygen vacancies was 0.8 eV off."}}, "run_times": {"this_property": ["Our DFT code, r²SCAN single point, 2 runs (12 atoms): 12 s (3×3×3 k-mesh) and 26 s (84 k-points) on 4 vCPUs (AMD EPYC).", "Our DFT code, r²SCAN single point with band energies, 2 runs (12 atoms, 3×3×3 k-mesh): 12 s (bands at 37 k-points) and 16 s (bands at 52 k-points) on 16 vCPUs (AMD EPYC).", "Our DFT code, r²SCAN single point with band energies (12 atoms, 3×3×3 k-mesh, bands at 10 k-points): 16 s on 4 vCPUs (AMD EPYC).", "Our DFT code, HSE06 single point with band energies, 2 runs (12 atoms, 3×3×3 k-mesh): 2.9 min (bands at 1 k-point) and 3.9 min (bands at 4 k-points) on 16 vCPUs (AMD EPYC).", "Our DFT code, r²SCAN single point with band energies (12 atoms, 36 k-points, bands at 4 k-points): 23 s on 4 vCPUs (AMD EPYC).", "Our DFT code, r²SCAN DFPT Γ-point phonons, permittivity and Born charges with their ground state (12 atoms, 32 k-points, further k-points of its own for the field's response): 67 s on 16 vCPUs (AMD EPYC).", "Our DFT code, r²SCAN DFPT Γ-point phonons with their ground state (12 atoms, 5×5×5 k-mesh): 1.8 min on 16 vCPUs (AMD EPYC).", "pydefect, finite-size charge corrections, 34 runs: 2 s each on 4 vCPUs (Intel Xeon), summing to 68 s.", "Its runs, timed or not, include those on the perfect crystal, and any on an element, but not those behind its hull of competing phases."]}}